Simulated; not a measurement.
{"formula": "Sr2FeNbO6", "space_group": "P2_1/c", "property": "lattice thermal conductivity", "of": {"temperature_K": 300}, "method": {"name": "the phonons' Boltzmann equation with three-phonon, four-phonon and isotope scattering but none by spins, and wave-like tunnelling between branches, on forces from r²SCAN+U", "program": "The DFT code, phono3py 4.13 and FourPhonon 1.3, with our own scripts for the force constants", "known_error": "In our test of r²SCAN near 300 K on 44 crystals that are bonded in three dimensions, it lay typically 13% above single crystals' measured values and 50% above polycrystals', and one in ten was off by a factor of 2. None of those was a metal or a magnet, or held hydrogen."}, "notes": ["The crystal is taken as perfectly ordered, and any mixing of its elements on one kind of site, as in a solid solution, would usually lower the conductivity, and greatly if their masses differ widely.", "The conductivity is a mean over directions, for the perfect lattice as it is at 0 K, whether or not that survives to this temperature.", "The force constants were fitted to the forces in 36 randomly displaced supercells, with Born charges found by perturbation theory with PBEsol+U, on the crystal as relaxed in that, with a U of 3.5 eV on Fe.", "The forces are those of the antiferromagnetic state that was calculated, at 0 K. Heat that the spins carry is left out, and so is their scattering of phonons. That scattering would lower the lattice's part, above all where the spins are disordered. In our test at 300 K, MnF₂, MnO and MnTe, and NiO and Fe₂O₃ with a U, came out at 0.7 to 1.4 times their measured conductivities, but Cr₂O₃ at 3.4 times.", "The strongest bonds set the cubic forces' share, which says little of a loosely held atom.", "The carriers' medians are weighted by the heat that each mode carries, and that of the free path needn't be the product of the other two. These medians follow whichever modes still carry the heat, so more scattering can raise them.", "Branches are counted from the lowest at each wavevector.", "The phonons' mesh has 315 wavevectors, and a listed mode's share of the heat is that of all its equivalent wavevectors together. The modes nearest Γ also stand for the longer waves that the mesh misses, so their shares, and those of the lowest frequencies, depend on the mesh.", "Tunnelling between branches is in the conductivity, and is left out of the shares of the heat and of the medians.", "An element's sites are numbered in the order in which the structure lists them.", "The heat capacity and the diffusivity too are the vibrations' alone.", "Wavevectors q are in the reciprocal axes of the conventional cell.", "The remaining notes are on the crystal's structure and ground state.", "In our tests on oxides, the gap in r²SCAN with a U missed measured ones by 0.5 eV on average, and was about as often too wide as too narrow.", "r²SCAN+U can choose the wrong magnetic order, or give one to a crystal that really has none."], "structure": {"cell": {"a": 5.633, "b": 5.612, "c": 9.724, "beta": 125.4}, "sites": [["Sr", "4e", 0.2472, 0.0096, 0.7497], ["Fe", "2a", 0, 0, 0], ["Nb", "2d", 0.5, 0, 0.5], ["O", "4e", 0.2128, 0.2334, 0.4747], ["O", "4e", 0.2415, 0.7374, 0.4746], ["O", "4e", 0.3012, 0.0036, 0.2523]], "relaxed_in": "r²SCAN+U (U = 2.5 eV on Fe)", "starting_structure": "a calculated one from the Alexandria database"}, "values": {"conductivity_W_per_m_K": 3.1, "conductivity_by_axis_W_per_m_K": {"a": 3.1, "b": 3.4, "c": 2.9}, "principal_conductivities_W_per_m_K": [2.9, 3.1, 3.4], "isotopically_pure_conductivity_W_per_m_K": 3.1, "conductivity_in_100_nm_grains_W_per_m_K": 2.8, "conductivity_by_axis_within_one_100_nm_grain_W_per_m_K": {"a": 2.8, "b": 3.0, "c": 2.7}, "frequency_below_which_heat_is_carried_in_100_nm_grains_cm-1": {"50%": 142, "90%": 336}, "percent_of_heat_by_the_lowest_three_branches_in_100_nm_grains": 36, "lattice_thermal_diffusivity_mm2_per_s": 1.2, "isochoric_heat_capacity_MJ_per_m3_K": 2.68, "heat_carriers": {"median_free_path_nm": 3.2, "median_speed_km_per_s": 2.7, "median_lifetime_ps": 1.6, "percent_of_heat_capacity_that_carries_half_the_heat": 3.9}, "frequency_below_which_heat_is_carried_cm-1": {"50%": 101, "90%": 323}, "percent_of_heat_by_frequency_cm-1": {"0 to 50": 24, "50 to 100": 26, "100 to 150": 8, "150 to 200": 17, "200 to 250": 7, "250 to 300": 6, "300 to 350": 5, "350 to 400": 4, "over 400": 4}, "percent_of_heat_by_branch": {"1": 13, "2": 23, "3": 7, "4": 5, "5": 1, "6": 1, "7 to 60": 50}, "modes_that_carry_the_most_heat": [{"branch": 3, "at": "q = (0, 1/9, 0)", "equivalent_wavevectors": 2, "frequency_cm-1": 47, "speed_km_per_s": 6.9, "lifetime_ps": 12, "percent_of_heat": 3.7}, {"branch": 2, "at": "q = (0, 0, 1/5)", "equivalent_wavevectors": 2, "frequency_cm-1": 34, "speed_km_per_s": 3.9, "lifetime_ps": 25, "percent_of_heat": 3.3}, {"branch": 2, "at": "q = (0, 1/9, 0)", "equivalent_wavevectors": 2, "frequency_cm-1": 27, "speed_km_per_s": 4.0, "lifetime_ps": 30, "percent_of_heat": 3.1}, {"branch": 2, "at": "q = (1/7, 0, −1/5)", "equivalent_wavevectors": 2, "frequency_cm-1": 35, "speed_km_per_s": 3.9, "lifetime_ps": 16, "percent_of_heat": 2.3}, {"branch": 1, "at": "q = (1/7, 1/9, −1/5)", "equivalent_wavevectors": 4, "frequency_cm-1": 41, "speed_km_per_s": 3.4, "lifetime_ps": 11, "percent_of_heat": 1.9}, {"branch": 4, "at": "q = (1/7, 0, 0)", "equivalent_wavevectors": 2, "frequency_cm-1": 76, "speed_km_per_s": 6.2, "lifetime_ps": 5.5, "percent_of_heat": 1.9}, {"branch": 2, "at": "q = (1/7, 1/9, 0)", "equivalent_wavevectors": 4, "frequency_cm-1": 47, "speed_km_per_s": 3.5, "lifetime_ps": 9.7, "percent_of_heat": 1.8}, {"branch": 2, "at": "q = (1/7, 1/9, −1/5)", "equivalent_wavevectors": 4, "frequency_cm-1": 43, "speed_km_per_s": 3.5, "lifetime_ps": 9.0, "percent_of_heat": 1.6}], "heat_capacity_weighted_anharmonic_linewidth_percent_of_frequency": 3.6, "cubic_forces_at_classical_thermal_displacements_percent_of_harmonic": 14, "four_phonon_percent_of_heat_carrying_phonons_scattering": 15, "tunnelling_percent_of_conductivity": 26}, "ground_state": {"method": "r²SCAN+U", "program": "dft", "energy_above_hull_meV_per_atom": 0, "magnetic_order": "antiferromagnetic"}, "notes_on_the_results": {"notes": ["The direction of the lowest principal value lies 4° from the normal to a and b.", "The conductivity would be 15% higher without four-phonon scattering, and 1% lower in the relaxation-time approximation.", "Our own correction for the longest sound waves, which phono3py's mesh samples poorly, gives 8% of the conductivity.", "The grains' walls are taken to scatter every phonon. The conductivity in grains includes 0.80 W/(m K) of tunnelling, which was calculated again with the walls' scattering added to the modes' widths. The values by axis within one grain include tunnelling.", "Tunnelling isn't calculated again for the mean values without four-phonon scattering and with one isotope of each element, but is held at 0.80 W/(m K).", "By the fitted force constants, the lowest optical mode at Γ is 52 cm⁻¹, with 59% of its kinetic energy on O (29% on O1 and 29% on O2) and 41% on Sr; and the lowest mode of the waves that double the cell, at q = (0, 0, 1/2), is 46 cm⁻¹, with 47% of its kinetic energy on O (23% on O2 and 23% on O1) and 44% on Sr. A mode can be low because its atoms are heavy, so these shares needn't show which atom is held most loosely.", "A separate calculation of its harmonic spectrum, by frozen waves, found no imaginary mode at its own wavevectors."]}, "run_times": {"this_property": ["Drawing of randomly displaced supercells: 4 s on 4 vCPUs (AMD EPYC).", "r²SCAN+U single point, 40 runs (spin-polarised): from 34 s (120 atoms, 4 k-points) to 1.8 min (200 atoms, 4 k-points) on 16 vCPUs (AMD EPYC), summing to 43 min.", "PBEsol+U single point (40 atoms, 16 k-points, spin-polarised): 33 s on 4 vCPUs (AMD EPYC).", "PBEsol+U single point (40 atoms, 80 k-points, spin-polarised): 28 s on 16 vCPUs (AMD EPYC).", "PBEsol+U relaxation (40 atoms, 16 k-points, spin-polarised, 7 steps): 36 s on 16 vCPUs (AMD EPYC).", "PBEsol+U single point with band energies, 4 runs (40 atoms, 80 k-points, spin-polarised): from 37 s (bands at 10 k-points) to 79 s (bands at 73 k-points) on 16 vCPUs (AMD EPYC), summing to 3.3 min.", "PBEsol+U DFPT permittivity and Born charges with their ground state (40 atoms, 32 k-points, further k-points of its own for the field's response, spin-polarised): 4.0 min on 16 vCPUs (AMD EPYC).", "phono3py and FourPhonon, phonon Boltzmann transport with three-phonon scattering and randomly sampled four-phonon processes, after a fit of force constants to given forces (20 atoms, 315 three-phonon q-points): 5.5 min on 16 vCPUs (AMD EPYC).", "Together these used 15 vCPU-hours."]}}